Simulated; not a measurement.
{"title": "Re dissolved in Mo₃Si", "series": ["Guests in Mo₃Si, between the sites", "Guests in Mo₃Si, on the Mo site", "Guests in Mo₃Si, on the Si site", "Re in silicides, between the sites", "Re in silicides, on a metal's site", "Re in silicides, on a non-metal's site"], "method": "Plane-wave PAW DFT in our DFT code, in a neutral periodic cell of the ideal crystal, of fixed size, at 0 K, with no zero-point energy or spin–orbit coupling. The learned potential PET-MAD-S 1.6 proposed starting structures, and gives none of the values. r²SCAN relaxed them with quicker settings: a 2×2×2 k-mesh, a smearing of 0.2 eV, coarser grids, larger cores for a host's late metals, and plane waves that fade out around 390 eV. r²SCAN's energies are single points at those structures, on a 5×5×5 mesh (interpolated from a coarser one) with that cutoff at 450 eV and a search for lower electronic and magnetic states, and are extrapolated from a smearing of 0.1 eV to none. PBEsol, RPBE and optB86b-vdW gave single points on the coarse mesh, with spin only where r²SCAN has moments and with those structures stretched to each one's own lattice, and take r²SCAN's correction for the mesh.", "definitions": "A solution energy is that of putting one guest atom in the crystal, and is positive where that costs energy. The guest comes from hexagonal close-packed Re. A removed host atom goes to a reservoir at either of two limits. Each is where the host meets that pure element (body-centred cubic Mo; diamond-cubic Si) or, if that comes first, where the other element's vacancies cost nothing. Each method has its own limits, which are named as in r²SCAN. These are outer bounds, which ignore antisites, the host's other compounds and any that the guest would form. A relaxation volume is by how much the defect would swell a free crystal, from the cell's pressure. The strain energy is roughly what that swelling would take off the solution energy, and hasn't been taken off. A route's highest saddle includes the making of any vacancy, and so is its activation energy in equilibrium, along its easiest direction. Routes and sites that aren't listed aren't compared, and may be lower.", "known_errors": "These solution energies haven't been checked against measurements. Interstitials' barriers in compounds haven't been checked against measurements. In compounds, activation energies were on average 51% off the measured ones, and 9 of 10 were too high. That misses our mark for the values. In tests, a final mesh 1.6 times as dense moved 9 solution energies by 0.03 eV on average (0.9% of their size, and 0.06 eV at most). Cells of twice the size moved 15 solution energies by 0.05 eV on average (1.4% of their size, and 0.19 eV at most). VASP in our DFT code's place moved 9 solution energies by 0.01 eV on average (0.3% of their size, and 0.03 eV at most).", "host": {"name": "Mo₃Si", "structure": "Cr₃Si type (A15)", "space_group": "Pm-3n (223)", "r²SCAN lattice constants, Å": [4.884, 4.884, 4.884], "r²SCAN bulk modulus, GPa": 264, "supercell": "128 sites, at least 13.81 Å from their images", "formation energy, eV per atom": {"r²SCAN": -0.33, "PBEsol": -0.37, "RPBE": -0.31, "optB86b-vdW": -0.31}, "r²SCAN mean Bader charges, e": {"Mo": 0.21, "Si": -0.62}, "r²SCAN chemical potentials, in eV from the pure elements'": {"Mo-rich": {"Mo": 0.0, "Si": -1.32}, "Si-rich": {"Mo": -0.44, "Si": 0.0}}}, "sites": {"on the Mo site": {"solution energy, eV": {"against pure Mo": {"r²SCAN": 0.42, "PBEsol": 0.48, "RPBE": 0.45, "optB86b-vdW": 0.47}, "Mo-rich": {"r²SCAN": 0.42, "PBEsol": 0.48, "RPBE": 0.45, "optB86b-vdW": 0.47}, "Si-rich": {"r²SCAN": -0.02, "PBEsol": -0.01, "RPBE": 0.04, "optB86b-vdW": 0.07}}, "agreement": "r²SCAN, PBEsol, RPBE and optB86b-vdW put its value against pure Mo from 0.42 to 0.48 eV, a spread of 14% of r²SCAN's value.", "in r²SCAN": {"guest's nearest atoms' distances, Å": {"Mo": [2.46, 2.46, 2.98, 2.98, 2.98, 2.98, 2.98, 2.98, 2.98, 2.98], "Si": [2.72, 2.72, 2.72, 2.72]}, "guest's Bader charge, e": -0.55, "guest's Bader volume, Å³": 17.2, "guest's moment, μB": 0.0, "relaxation volume, Å³": -0.8, "those distances in the perfect crystal, Å": {"Mo": [2.44, 2.44, 2.99, 2.99, 2.99, 2.99, 2.99, 2.99, 2.99, 2.99], "Si": [2.73, 2.73, 2.73, 2.73]}, "guest's distance from the site, Å": 0.0, "largest move of a host atom, Å": 0.02, "strain energy of the fixed cell, eV": 0.0, "atoms around the guest (x y z from it, Å)": "Mo -2.46 0.00 0.00; Mo 2.46 0.00 0.00; Si 1.22 -2.43 0.00; Si 1.22 2.43 0.00; Si -1.22 0.00 -2.43; Si -1.22 0.00 2.43; Mo 1.22 -1.22 -2.43; Mo 1.22 1.22 -2.43; Mo 1.22 -1.22 2.43; Mo 1.22 1.22 2.43; Mo -1.22 -2.43 -1.22; Mo -1.22 2.43 -1.22; Mo -1.22 2.43 1.22; Mo -1.22 -2.43 1.22"}}, "on the Si site": {"solution energy, eV": {"against pure Si": {"r²SCAN": 2.03, "PBEsol": 2.18, "RPBE": 1.85, "optB86b-vdW": 1.91}, "Mo-rich": {"r²SCAN": 0.71, "PBEsol": 0.7, "RPBE": 0.63, "optB86b-vdW": 0.68}, "Si-rich": {"r²SCAN": 2.03, "PBEsol": 2.18, "RPBE": 1.85, "optB86b-vdW": 1.91}}, "agreement": "r²SCAN, PBEsol, RPBE and optB86b-vdW put its value against pure Si from 1.85 to 2.18 eV, a spread of 16% of r²SCAN's value.", "in r²SCAN": {"guest's nearest atoms' distances, Å": {"Mo": [2.76, 2.76, 2.76, 2.76, 2.76, 2.76, 2.76, 2.76, 2.76, 2.76, 2.76, 2.76]}, "guest's Bader charge, e": -0.83, "guest's Bader volume, Å³": 17.6, "guest's moment, μB": 0.0, "relaxation volume, Å³": 4.9, "those distances in the perfect crystal, Å": {"Mo": [2.73, 2.73, 2.73, 2.73, 2.73, 2.73, 2.73, 2.73, 2.73, 2.73, 2.73, 2.73]}, "guest's distance from the site, Å": 0.0, "largest move of a host atom, Å": 0.03, "strain energy of the fixed cell, eV": 0.01, "atoms around the guest (x y z from it, Å)": "Mo -1.23 0.00 -2.47; Mo 1.23 0.00 2.47; Mo 1.24 0.00 -2.46; Mo 0.00 -2.47 1.23; Mo 0.00 2.47 -1.23; Mo -1.23 0.00 2.47; Mo 0.00 2.47 1.23; Mo 0.00 -2.47 -1.23; Mo -2.47 -1.23 0.00; Mo 2.47 1.23 0.00; Mo -2.47 1.23 0.00; Mo 2.47 -1.23 0.00"}}, "added, as an interstitial": {"solution energy, eV": {"r²SCAN": 7.36, "PBEsol": 7.3, "RPBE": 6.72, "optB86b-vdW": 6.95}, "agreement": "r²SCAN, PBEsol, RPBE and optB86b-vdW put it from 6.72 to 7.36 eV, a spread of 9% of r²SCAN's value.", "in r²SCAN": {"form": "The guest is on a site of Si, 0.12 Å from its centre. Empty or shared site: Mo (2.8 Å from the guest). An atom of Si (2.4 Å from the guest) lies off the sites, 2.3 Å from an atom of Mo. An atom of Mo (3.9 Å from the guest) lies off the sites, 2.3 Å from an atom of Si.", "guest's nearest atoms' distances, Å": {"Si": [2.37], "Mo": [2.64, 2.71, 2.72, 2.72, 2.72, 2.77, 2.78, 2.8, 2.86, 2.89, 2.9]}, "guest's Bader charge, e": -0.86, "guest's Bader volume, Å³": 17.5, "guest's moment, μB": 0.0, "relaxation volume, Å³": 25.3, "atoms around the guest (x y z from it, Å)": "Si -1.91 -1.27 -0.63; Mo 2.37 1.17 -0.01; Mo -0.12 2.40 -1.25; Mo 1.13 -0.06 2.47; Mo -0.12 2.41 1.24; Mo 2.39 -1.30 -0.02; Mo 1.16 -0.05 -2.51; Mo -0.10 -2.50 1.21; Mo -2.58 1.10 0.05; Mo -1.32 0.00 2.54; Mo 0.01 -2.58 -1.31; Mo -1.29 -0.01 -2.60", "strain energy of the fixed cell, eV": 0.28}}}, "compared": {"Mo-rich": {"lowest of these sites": {"r²SCAN": "Mo site", "PBEsol": "Mo site", "RPBE": "Mo site", "optB86b-vdW": "Mo site"}, "each route's highest saddle over the guest on its lowest site, eV": {"as an interstitial": {"r²SCAN": 8.46, "PBEsol": 8.41, "RPBE": 7.83, "optB86b-vdW": 8.03}, "by Mo vacancies": {"r²SCAN": 5.17, "PBEsol": 5.21, "RPBE": 4.69, "optB86b-vdW": 4.88}}, "lowest of these routes": {"r²SCAN": "by Mo vacancies", "PBEsol": "by Mo vacancies", "RPBE": "by Mo vacancies", "optB86b-vdW": "by Mo vacancies"}}, "Si-rich": {"lowest of these sites": {"r²SCAN": "Mo site", "PBEsol": "Mo site", "RPBE": "Mo site", "optB86b-vdW": "Mo site"}, "each route's highest saddle over the guest on its lowest site, eV": {"as an interstitial": {"r²SCAN": 8.9, "PBEsol": 8.91, "RPBE": 8.24, "optB86b-vdW": 8.44}, "by Mo vacancies": {"r²SCAN": 4.73, "PBEsol": 4.72, "RPBE": 4.28, "optB86b-vdW": 4.48}}, "lowest of these routes": {"r²SCAN": "by Mo vacancies", "PBEsol": "by Mo vacancies", "RPBE": "by Mo vacancies", "optB86b-vdW": "by Mo vacancies"}}}, "run_times": ["r²SCAN relaxation of the perfect supercell, in our DFT code (128 atoms): 153 s on 16 vCPUs (Intel Xeon).", "r²SCAN single points at the full cutoff, on the fine mesh with a search for lower electronic states, and on the coarse mesh, in our DFT code, 8 runs (128 to 129 atoms): 40 to 48 s each on one H100.", "single points in PBEsol, RPBE, optB86b-vdW, in our DFT code, 4 runs (128 to 129 atoms): 12 to 34 s each on one H100.", "relaxations of a reference crystal or molecule in each functional, in our DFT code, 8 runs (1 to 8 atoms): 5 to 21 s each on 8 vCPUs (AMD EPYC).", "a search for single sites' forms with the learned potential PET-MAD-S 1.6, which only proposes structures, 2 runs (128 atoms): 64 to 67 s each on 4 vCPUs (Intel Xeon).", "r²SCAN relaxations of one site, in our DFT code, 2 runs (128 atoms): 360 to 361 s each on 8 vCPUs (AMD EPYC 9755).", "a search for forms and paths with the learned potential PET-MAD-S 1.6, which only proposes structures, 2 runs (129 atoms): 2,185 to 3,386 s each on 8 vCPUs (AMD EPYC).", "a stretch of the search for the lowest path, which is many r²SCAN relaxations and elastic bands, in our DFT code (129 atoms): 760 s on one H100."]}